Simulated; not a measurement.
{"material": "amorphous SiO₂/largely crystalline HfO₂ with an oxide layer of 75% Ba and 25% Po", "family": "dipole layers between amorphous silica and largely crystalline hafnia", "design": {"dopant": "Ba", "codopant": "Po", "share": 25}, "added_cations_1e14_per_cm2": {"Ba": 5.44, "Po": 1.81}, "method": "Learned potentials made this structure. NEP89 quenched the two films, and PET-MAD relaxed them, and then, with every mass set to 25 u, melted the middle of the stack at 5000 K, held it at 3200 K for 4.5 ps, cooled it to 1400 K in 9 ps and then to 100 K, and relaxed it. r²SCAN at 500 eV (PAW, Γ point, dipole correction) then relaxed it for up to 12 steps, towards 0.12 eV/Å. Atoms tagged 0 stayed where the potentials put them, and those tagged 2 moved as one body. The undoped stacks' and crystalline oxides' values were calculated beforehand in the DFT code, with the same PAW files. A threshold shift is the vacuum step of a blank, which is the same stack with a layer of HfO₂, less this stack's.", "check_against_measurements": "This method missed its check: for six elements, differences between mean shifts were 0.32 V off, where 0.25 was allowed and predicting no change gives 0.44. That supports a large change's direction, and not its size. The other quantities are unchecked. No measured shift was compared for Ba. No measured shift was compared for Po.", "limits": "There is no silicon channel, gate metal or fixed charge, and the layer was put at the interface by hand. The potentials have no explicit long-range electrostatics. PET-MAD's energies favour large dipoles more than r²SCAN's do, so it probably exaggerates differences between layers. The slab's free faces can set its gap. The melt's height is fixed by an assumed volume for each oxide, which the added thickness mostly repeats.", "note": "This is one small glass. Its step scatters from glass to glass by 0.6 to 1.2 V, depending on the layer, so only the mean of many is a prediction. A state's shares are as the DFT code divides it among the atoms, and another division would give other shares.", "zero_of_the_shifts": "The blank only adds HfO₂ to HfO₂, which should shift nothing, yet its vacuum step lies 0.26 ± 0.05 V from that of the stack with no layer, for an unknown cause. So the zero of these shifts is unsure by about that much, and those from the blank were mostly more negative than the measured ones.", "threshold_shift_of_all_cells_V": {"mean": -1.208, "standard_error": 0.083, "cells": 128, "mean_from_the_stack_with_no_layer": -0.944}, "r2SCAN": {"vacuum_step_hafnia_less_silica_eV": -0.355, "slab_gap_eV": 3.528, "highest_filled_state_shares": {"Si": 0.0, "O": 0.94, "Hf": 0.06, "Ba": 0.0, "Po": 0.0}, "lowest_empty_state_shares": {"Si": 0.0, "O": 0.41, "Hf": 0.59, "Ba": 0.01, "Po": 0.0}, "threshold_shift_V": -0.805, "largest_force_left_eV_per_angstrom": 0.096, "dopants": {"Ba": {"effective_coordination_number": 6.06, "oxygen_bond_angstrom": 2.733, "share_of_its_oxygens_on_Si": 0.36, "share_of_its_oxygens_on_Hf": 0.73}, "Po": {"effective_coordination_number": 3.18, "oxygen_bond_angstrom": 2.059, "share_of_its_oxygens_on_Si": 0.17, "share_of_its_oxygens_on_Hf": 0.67}}, "Si_O_Si_bridges": 42, "oxygens_on_one_Si": 11, "O_O_bonds": 0}, "structure_from_the_learned_potentials": {"cell_angstrom": [10.5, 10.5, 30.0], "elements": "Si Si O O Si O Si O Si Si O O O O O O Si O O Si O O Si O O O O O Si O O O O Si O O Si Si O O Si O Si Si O O Si Si O O O O O O Si O O O O O O O Si O O Si O Si Si O O Si O O O O O O Hf O Hf O O O Hf O O O O O O O Hf O O Hf O O O Hf O Hf Hf Hf Hf O Hf O Hf Hf O Hf O O O O O Hf O O Hf Hf O O Hf Hf O O O O O O O O O Hf Hf O O O Hf O Hf Hf O O Ba O Po Ba O Ba O O Ba O O Ba Ba O O Po", "tags": "010100001110000111011110010011111110011000011100010101100011100111101110222111122111211111221222111121221221211221212112212121111211122211211112111111111111111111", "positions_angstrom": [[4.026, 0.804, 6.184], [0.751, 3.638, 12.556], [7.85, 9.579, 5.338], [7.505, 6.983, 9.959], [6.425, 9.243, 6.096], [7.815, 1.216, 8.552], [9.622, 6.257, 6.013], [5.628, 2.714, 8.831], [4.227, 7.813, 10.811], [3.03, 1.754, 12.886], [3.345, 4.015, 10.076], [0.784, 2.546, 5.493], [5.471, 4.987, 5.544], [0.204, 5.222, 5.313], [9.85, 6.064, 7.632], [5.029, 7.566, 9.371], [6.944, 2.116, 9.573], [3.029, 8.894, 10.546], [6.724, 6.075, 7.605], [6.232, 6.49, 9.116], [7.862, 3.346, 10.005], [10.15, 4.372, 9.549], [9.121, 4.005, 10.705], [9.876, 7.841, 5.666], [8.093, 5.905, 5.504], [2.551, 6.841, 15.006], [2.8, 4.302, 5.432], [1.184, 4.244, 7.506], [8.429, 6.881, 11.295], [5.132, 8.119, 12.077], [1.632, 6.01, 9.368], [2.139, 1.051, 9.94], [0.294, 8.314, 14.938], [4.674, 4.008, 9.132], [5.677, 5.109, 9.794], [3.598, 0.368, 7.717], [8.024, 10.09, 8.461], [2.46, 5.302, 10.601], [0.372, 3.859, 14.071], [4.524, 2.376, 6.028], [1.084, 0.961, 5.796], [5.212, 10.276, 5.712], [9.383, 9.387, 5.908], [9.601, 9.36, 11.218], [2.932, 0.171, 12.549], [4.406, 2.319, 12.228], [1.238, 4.073, 5.894], [2.177, 0.593, 8.506], [4.113, 4.438, 7.685], [5.11, 10.143, 18.557], [6.049, 7.687, 5.697], [3.524, 6.355, 11.188], [2.629, 0.649, 5.315], [8.564, 9.754, 9.978], [1.88, 8.253, 14.513], [6.734, 9.429, 7.698], [9.28, 9.691, 7.513], [1.032, 0.646, 7.384], [6.499, 1.342, 10.919], [9.878, 3.08, 11.786], [1.413, 4.903, 11.764], [10.432, 10.447, 5.215], [4.257, 4.004, 6.127], [9.074, 9.76, 12.69], [8.665, 5.302, 11.531], [2.092, 9.531, 11.726], [0.632, 9.895, 11.121], [0.467, 5.274, 8.526], [5.977, 1.906, 12.363], [9.769, 7.73, 11.031], [1.949, 8.383, 12.891], [6.55, 6.152, 6.011], [5.261, 9.65, 23.973], [7.726, 8.231, 22.631], [2.711, 9.774, 24.087], [1.481, 6.316, 20.334], [1.303, 3.537, 17.34], [10.496, 1.008, 22.064], [2.173, 2.152, 16.304], [10.234, 9.802, 24.13], [9.562, 1.227, 23.777], [0.601, 1.192, 15.51], [10.418, 8.121, 22.035], [6.916, 4.222, 19.513], [9.329, 4.565, 23.644], [3.111, 2.118, 14.462], [2.502, 9.554, 15.289], [7.195, 7.826, 18.704], [9.986, 4.81, 18.947], [10.413, 4.505, 21.948], [2.822, 6.431, 24.014], [7.75, 4.379, 22.46], [3.552, 9.581, 17.253], [0.326, 2.89, 23.923], [8.195, 6.257, 24.105], [6.482, 9.835, 22.404], [8.961, 2.275, 20.233], [10.045, 0.428, 18.152], [5.213, 4.64, 22.018], [3.85, 6.282, 16.618], [5.29, 1.175, 22.168], [1.456, 8.141, 19.409], [3.966, 8.113, 23.525], [1.655, 2.886, 22.398], [8.462, 8.026, 20.198], [2.478, 8.14, 22.111], [1.367, 9.837, 22.48], [6.17, 0.699, 13.459], [4.017, 0.927, 23.778], [0.058, 1.201, 19.883], [9.986, 8.124, 19.053], [9.388, 7.906, 23.682], [0.135, 6.317, 23.986], [5.786, 6.765, 20.865], [2.556, 4.678, 22.17], [4.847, 8.86, 21.649], [5.543, 1.617, 24.785], [5.187, 5.042, 19.936], [7.131, 9.62, 20.463], [8.413, 2.837, 24.486], [6.692, 6.205, 22.587], [1.588, 4.598, 19.056], [7.801, 0.747, 23.056], [3.523, 4.078, 19.565], [4.085, 4.814, 23.679], [5.402, 8.392, 19.613], [2.219, 6.0, 17.751], [1.57, 8.723, 17.495], [5.022, 6.272, 18.351], [3.242, 2.891, 23.848], [1.251, 9.966, 20.385], [8.365, 6.254, 21.015], [1.367, 2.685, 20.26], [5.314, 6.643, 23.961], [2.496, 1.022, 22.256], [1.449, 6.341, 22.416], [8.779, 4.28, 20.372], [3.459, 8.393, 19.06], [5.774, 4.17, 24.465], [7.16, 2.763, 16.423], [8.629, 8.376, 14.336], [4.084, 2.827, 17.019], [0.316, 10.01, 16.469], [6.603, 2.684, 23.546], [8.594, 6.667, 15.272], [2.379, 0.729, 17.656], [7.396, 0.325, 17.604], [4.951, 0.299, 15.943], [5.05, 9.592, 14.241], [8.972, 1.7, 14.044], [6.791, 3.152, 12.949], [0.3, 5.628, 15.843], [6.732, 8.752, 14.843], [7.791, 7.356, 12.673], [7.398, 5.685, 17.186], [1.727, 2.404, 12.274], [4.561, 8.075, 16.338], [5.835, 5.705, 12.997], [3.909, 1.507, 19.842], [5.13, 5.032, 15.59], [8.954, 9.92, 15.733], [5.38, 2.83, 15.497]]}, "structure_after_r2SCAN": {"cell_angstrom": [10.5, 10.5, 30.0], "elements": "Si Si O O Si O Si O Si Si O O O O O O Si O O Si O O Si O O O O O Si O O O O Si O O Si Si O O Si O Si Si O O Si Si O O O O O O Si O O O O O O O Si O O Si O Si Si O O Si O O O O O O Hf O Hf O O O Hf O O O O O O O Hf O O Hf O O O Hf O Hf Hf Hf Hf O Hf O Hf Hf O Hf O O O O O Hf O O Hf Hf O O Hf Hf O O O O O O O O O Hf Hf O O O Hf O Hf Hf O O Ba O Po Ba O Ba O O Ba O O Ba Ba O O Po", "tags": "010100001110000111011110010011111110011000011100010101100011100111101110222111122111211111221222111121221221211221212112212121111211122211211112111111111111111111", "positions_angstrom": [[4.026, 0.804, 6.184], [0.682, 3.475, 12.52], [7.85, 9.579, 5.338], [7.484, 6.933, 9.894], [6.425, 9.243, 6.096], [7.815, 1.216, 8.552], [9.622, 6.257, 6.013], [5.628, 2.714, 8.831], [4.136, 7.718, 10.765], [2.913, 1.547, 12.769], [3.311, 3.937, 10.052], [0.784, 2.546, 5.493], [5.471, 4.987, 5.544], [0.204, 5.222, 5.313], [9.85, 6.064, 7.632], [4.965, 7.504, 9.34], [6.925, 2.092, 9.571], [2.882, 8.72, 10.464], [6.724, 6.075, 7.605], [6.189, 6.45, 9.1], [7.815, 3.339, 9.992], [10.132, 4.342, 9.517], [9.101, 3.959, 10.667], [9.876, 7.841, 5.666], [8.093, 5.905, 5.504], [2.253, 6.513, 14.905], [2.8, 4.302, 5.432], [1.184, 4.244, 7.506], [8.37, 6.802, 11.237], [5.016, 8.104, 12.025], [1.619, 5.976, 9.407], [2.133, 0.983, 9.955], [0.061, 8.054, 14.785], [4.651, 3.979, 9.131], [5.64, 5.082, 9.798], [3.598, 0.368, 7.717], [8.024, 10.09, 8.461], [2.426, 5.202, 10.618], [0.298, 3.644, 14.039], [4.524, 2.376, 6.028], [1.084, 0.961, 5.796], [5.212, 10.276, 5.712], [9.383, 9.387, 5.908], [9.503, 9.282, 11.219], [2.829, -0.045, 12.48], [4.274, 2.121, 12.098], [1.238, 4.073, 5.894], [2.177, 0.593, 8.506], [4.113, 4.438, 7.685], [4.843, 9.713, 18.481], [6.049, 7.687, 5.697], [3.503, 6.246, 11.202], [2.629, 0.649, 5.315], [8.499, 9.708, 9.973], [1.656, 7.948, 14.398], [6.734, 9.429, 7.698], [9.28, 9.691, 7.513], [1.032, 0.646, 7.384], [6.471, 1.271, 10.883], [9.806, 2.984, 11.73], [1.392, 4.751, 11.772], [10.432, 10.447, 5.215], [4.257, 4.004, 6.127], [8.942, 9.638, 12.683], [8.66, 5.244, 11.516], [1.961, 9.334, 11.667], [0.529, 9.825, 11.108], [0.467, 5.274, 8.526], [5.847, 1.756, 12.313], [9.708, 7.661, 11.01], [1.799, 8.145, 12.782], [6.55, 6.152, 6.011], [4.894, 9.12, 23.856], [7.36, 7.7, 22.513], [2.345, 9.243, 23.969], [1.126, 5.826, 20.224], [1.098, 3.232, 17.149], [10.136, 0.492, 21.95], [2.014, 1.834, 16.189], [9.868, 9.271, 24.012], [9.196, 0.697, 23.659], [0.438, 0.884, 15.372], [10.033, 7.592, 21.907], [6.57, 3.714, 19.387], [8.963, 4.034, 23.526], [2.989, 1.852, 14.355], [2.342, 9.216, 15.158], [6.891, 7.315, 18.632], [9.636, 4.273, 18.823], [10.042, 3.972, 21.824], [2.456, 5.901, 23.897], [7.384, 3.849, 22.342], [3.316, 9.201, 17.14], [-0.04, 2.36, 23.806], [7.829, 5.726, 23.987], [6.116, 9.305, 22.286], [8.595, 1.741, 20.107], [9.776, 0.03, 18.037], [4.851, 4.102, 21.891], [3.541, 5.909, 16.543], [4.924, 0.644, 22.05], [1.169, 7.62, 19.202], [3.599, 7.583, 23.408], [1.289, 2.356, 22.28], [8.19, 7.527, 20.104], [2.112, 7.61, 21.993], [1.001, 9.306, 22.363], [5.972, 0.515, 13.384], [3.651, 0.397, 23.66], [-0.271, 0.704, 19.811], [9.681, 7.568, 18.888], [9.021, 7.376, 23.564], [-0.231, 5.786, 23.868], [5.399, 6.25, 20.756], [2.19, 4.148, 22.052], [4.488, 8.366, 21.506], [5.177, 1.087, 24.668], [4.845, 4.54, 19.807], [6.847, 9.12, 20.368], [8.047, 2.306, 24.368], [6.325, 5.675, 22.47], [1.253, 4.156, 18.946], [7.435, 0.216, 22.938], [3.156, 3.608, 19.452], [3.719, 4.284, 23.562], [5.105, 7.917, 19.507], [1.872, 5.695, 17.725], [1.29, 8.369, 17.334], [4.708, 5.778, 18.232], [2.875, 2.361, 23.731], [0.884, 9.425, 20.259], [8.009, 5.737, 20.879], [1.019, 2.195, 20.133], [4.948, 6.113, 23.844], [2.129, 0.492, 22.139], [1.083, 5.81, 22.299], [8.429, 3.754, 20.253], [3.171, 7.957, 18.905], [5.407, 3.639, 24.348], [6.973, 2.452, 16.294], [8.399, 8.164, 14.284], [3.902, 2.512, 16.939], [0.089, 9.73, 16.361], [6.236, 2.154, 23.428], [8.275, 6.409, 15.136], [2.136, 0.371, 17.513], [7.126, 0.049, 17.59], [4.722, -0.012, 15.879], [4.834, 9.4, 14.123], [8.815, 1.522, 14.022], [6.609, 3.004, 12.963], [0.006, 5.394, 15.802], [6.464, 8.485, 14.698], [7.638, 7.275, 12.556], [7.118, 5.283, 17.095], [1.614, 2.223, 12.191], [4.302, 7.662, 16.268], [5.776, 5.609, 13.072], [3.582, 1.04, 19.773], [4.856, 4.715, 15.483], [8.707, 9.68, 15.665], [5.184, 2.526, 15.408]]}, "run_times": ["melt and quench of 2 cells with the learned potential PET-MAD, 64 runs (162 atoms): 1,970 to 12,846 s each on 4 vCPUs (AMD EPYC, Intel Xeon).", "r²SCAN relaxation, 128 runs (162 atoms): 371 to 2,532 s each on 16 vCPUs (AMD EPYC, Intel Xeon).", "HSE06 single point, 4 runs (162 atoms): 584 to 1,464 s each on 16 vCPUs (AMD EPYC, Intel Xeon)."]}